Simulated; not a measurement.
{"formula": "Sr2AuP", "space_group": "P2_1/m", "property": "electric field gradients and quadrupole couplings", "method": {"name": "r²SCAN+rVV10", "program": "dft", "known_error": "These runs use's own PAW data, which differ from the ground state's."}, "notes": ["The gradients are for atoms at rest. Vzz is the tensor's principal value of largest size. A coupling is the size of eQVzz/h, for the isotope's tabulated quadrupole moment Q (Stone, IAEA, INDC(NDS)-0833, 2021). A site's number counts its element's sites in the structure's order.", "Spin–orbit coupling is left out, which can move the gradients at and beside Au. In our tests it moved some heavy elements' by next to nothing, and Bi's in Bi₂Se₃ by over half."], "caution": "The crystal's structure or ground state is in some doubt; see the notes after the results.", "values": {"sites": {"Sr1": {"Vzz_1e21_V_per_m2": -0.83, "asymmetry": 0.32, "isotope": "87Sr", "quadrupole_coupling_size_MHz": 6.13, "highest_NQR_line_MHz": 1.01}, "Sr2": {"Vzz_1e21_V_per_m2": 0.8, "asymmetry": 0.31, "isotope": "87Sr", "quadrupole_coupling_size_MHz": 5.93, "highest_NQR_line_MHz": 0.98}, "Au": {"Vzz_1e21_V_per_m2": 26.6, "asymmetry": 0.36, "Vzz_axis": "along c", "isotope": "197Au", "quadrupole_coupling_size_MHz": 352, "highest_NQR_line_MHz": 180}, "P": {"Vzz_1e21_V_per_m2": -1.44, "asymmetry": 0.13}}}, "structure": {"cell": {"a": 6.126, "b": 4.659, "c": 8.18, "beta": 109.82}, "sites": [["Sr", "2e", 0.2263, 0.25, 0.4338], ["Sr", "2e", 0.2398, 0.25, 0.9323], ["Au", "2e", 0.6841, 0.25, 0.7945], ["P", "2e", 0.6745, 0.25, 0.295]], "relaxed_in": "r²SCAN+rVV10", "starting_structure": "a calculated one from the Alexandria database"}, "ground_state": {"method": "r²SCAN+rVV10", "program": "dft", "energy_above_hull_meV_per_atom": 37, "magnetic_order": "none"}, "notes_on_the_results": {"notes": ["By Löwdin's projections in the DFT code, Au's d orbitals hold 9.69 electrons, and dxy + dx²−y² − (dxz + dyz)/2 − dz² is −0.01, with z along the axis of Vzz. These counts move charge from anions to cations, so they compare only between sites with like neighbours, and to about 0.03 electron. A positive imbalance makes Vzz more positive, but uneven p orbitals, which aren't counted, often outweigh it.", "The gradient at Au is less sure than the known error says. Those of linear gold(I) were 11 to 38% too small, and those of square-planar gold(III) up to 1.9 mm/s off, most of all where the measured one is near zero.", "The remaining notes are on the crystal's structure and ground state.", "An estimate puts this formula's other structure higher. It rests on a stored DFT result in the DFT code's r²SCAN, shifted by a fit to the scale of the DFT code's r²SCAN+rVV10. Only the shift depends on a structure that a learned potential relaxed.", "At its size, the gap in r²SCAN+rVV10 is typically 20 to 40% too narrow, by our tests, and can be under half the real one."]}, "run_times": {"this_property": ["r²SCAN+rVV10 single point with electric field gradients (8 atoms, 200 k-points): 13 s on 4 vCPUs (Intel Xeon).", "r²SCAN+rVV10 single point (8 atoms, 200 k-points): 26 s on 4 vCPUs (AMD EPYC).", "Together these used 2.6 vCPU-minutes."]}}